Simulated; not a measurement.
{"material": "amorphous Al₅₁Si₄₉ oxide", "nominal_atomic_percent": {"Al": 18.58, "O": 63.57, "Si": 17.85}, "how_its_cells_were_made": "The learned potential PET-MAD-S 1.6 cooled 6 melts of about 97 atoms (starting temperature 3500 to 4400 K) at 77 to 96 K/ps, with its pressure corrected to DFT's, to 45% of their starting temperature, and then to 300 K in a few ps. VASP, in r²SCAN+rVV10 without spin, then relaxed each glass's atoms and volume at 0 K. Springs kept the hot anions from pairing. So fast a quench leaves more disorder than a real glass has, and the composition may really crystallise or unmix.", "cell": "Number 6 of 6. One cell's values scatter about the glass's.", "atoms_in_the_cell": {"Al": 18, "O": 61, "Si": 17}, "structure": {"method": "A learned potential's quench, last relaxed in r²SCAN+rVV10 by our DFT code.", "cubic_cell_side_angstrom": 10.907, "positions_angstrom": {"Al": [[10.67, 9.05, 5.52], [2.51, 9.58, 6.03], [10.7, 0.38, 7.07], [9.02, 5.13, 9.6], [0.5, 0.35, 9.7], [5.52, 6.74, 8.19], [1.4, 0.87, 1.65], [3.67, 0.34, 10.35], [9.4, 3.48, 6.82], [9.4, 8.65, 8.77], [5.27, 0.33, 6.15], [6.73, 6.81, 5.2], [6.91, 4.33, 7.25], [1.2, 4.95, 9.66], [5.89, 9.13, 3.93], [2.65, 6.69, 7.5], [0.29, 4.01, 3.0], [4.12, 4.31, 9.06]], "O": [[7.47, 1.04, 1.57], [3.68, 1.58, 9.09], [2.8, 2.78, 6.84], [8.42, 4.14, 8.23], [9.77, 3.91, 3.99], [0.54, 2.63, 1.57], [9.3, 8.86, 2.05], [6.2, 3.19, 0.93], [6.18, 9.75, 2.38], [3.2, 6.12, 3.4], [8.88, 8.95, 10.35], [4.01, 3.85, 2.36], [5.2, 7.5, 4.41], [0.95, 10.31, 6.06], [4.15, 4.09, 4.91], [2.25, 3.69, 9.04], [5.14, 8.33, 7.62], [3.21, 6.39, 5.93], [1.2, 1.16, 8.25], [6.81, 10.69, 6.58], [0.2, 10.69, 2.18], [10.53, 4.14, 10.18], [4.81, 10.45, 4.55], [3.72, 9.7, 9.57], [9.66, 6.62, 8.68], [8.93, 3.14, 1.09], [10.3, 4.97, 6.57], [10.3, 1.48, 10.39], [3.83, 10.46, 6.94], [3.88, 6.01, 8.52], [6.5, 6.07, 6.8], [9.36, 10.15, 5.99], [5.08, 0.35, 0.42], [7.88, 3.7, 5.82], [0.07, 8.64, 3.95], [7.39, 3.26, 3.22], [9.88, 6.81, 0.45], [5.58, 5.7, 1.26], [4.06, 4.12, 10.73], [1.79, 3.83, 3.82], [8.13, 8.58, 7.6], [7.67, 5.73, 4.25], [1.88, 0.45, 10.86], [7.38, 7.48, 1.09], [5.28, 2.04, 6.18], [2.86, 8.62, 4.64], [0.35, 5.51, 2.19], [0.9, 8.14, 1.55], [3.27, 1.57, 4.69], [10.0, 1.91, 6.84], [7.26, 8.6, 5.08], [1.5, 6.14, 10.83], [10.53, 10.13, 8.57], [2.84, 0.38, 2.49], [5.52, 3.99, 8.15], [10.76, 7.69, 6.61], [7.77, 5.21, 10.73], [2.55, 8.48, 7.53], [1.16, 5.97, 8.12], [5.28, 1.29, 2.82], [6.13, 6.87, 9.76]], "Si": [[3.93, 9.24, 8.1], [7.5, 2.66, 1.71], [2.45, 2.21, 8.3], [3.98, 0.7, 3.53], [6.68, 6.31, 0.24], [8.21, 4.2, 4.25], [10.3, 2.8, 0.35], [10.85, 9.14, 2.45], [7.87, 9.54, 6.36], [3.54, 7.16, 4.58], [3.22, 4.49, 3.6], [3.91, 2.7, 5.68], [8.84, 8.05, 0.76], [6.02, 0.31, 1.7], [0.5, 6.63, 1.08], [4.96, 4.21, 1.11], [10.62, 6.3, 7.36]]}}, "density": {"method": "The volume that VASP's r²SCAN+rVV10 gave after the learned potential's quench.", "known_error": "It was 4% from the measured density (root mean square) in 45 oxide glasses and dense films.", "g_per_cm3": 2.48}, "thermal_conductivity": {"method": "Calculated by the harmonic theory of Allen and Feldman, in r²SCAN+rVV10 without spin, by our plane-wave PAW DFT code. That relaxed the cell's atoms again at its volume, to 0.003 eV/Å, and found its force constants by perturbation theory, at 500 eV and Γ. They were interpolated to 4×4×4 wavevectors, with the long-ranged forces of the Born charges. A mode's diffusivity sums its couplings to the others by the heat flux, and we gave that sum's delta function a Gaussian's standard deviation of 1.6 meV, which is four spacings of the lower half of the modes. The modes have Bose–Einstein statistics, and the structure is frozen at every temperature. Anharmonicity, the long free paths of sound waves, any electrons' heat and a film's interfaces are left out.", "known_error": "It usually reads low, and it failed its check on films. For about 55 bulk oxide glasses at room temperature, it gave a median 0.8 of the measured value, and 0.65 to 1.1 for eight in ten. About a quarter of those were measured as diffusivities, which we multiplied by our own heat capacities. For 19 oxide and nitride films the median was 0.8 too, but that range was 0.5 to 1.6, and it predicted the changes between one laboratory's films no better than assuming none. In–Zn and In–Ga–Zn oxides read 0.45 to 0.75, and no oxide of Hf or Zr could be checked. Other temperatures are nearly unchecked, and the cold values can be much lower still, as Si₃N₄'s was at 100 K.", "at_300_k_w_per_m_k": 0.94, "along_x_y_and_z_at_300_k_w_per_m_k": [0.917, 0.91, 0.992], "by_temperature_w_per_m_k": {"100 K": 0.445, "150 K": 0.634, "200 K": 0.768, "250 K": 0.866, "300 K": 0.94, "400 K": 1.04, "500 K": 1.1, "600 K": 1.14}}, "dielectric_response": {"method": "Perturbation theory in r²SCAN+rVV10 by our DFT code, on a shifted 2×2×2 mesh, with the ions' part from the harmonic modes at Γ. One soft mode can dominate that part in a cell.", "known_error": "These weren't themselves checked against measurements. In 356 oxide cells both constants were a median 2% above those of a method in VASP, whose static constant erred by about 25% against measured oxides. That one was 1.6 to 1.8 times too high for five of nine films with much La or Zr, and only 0.4 to 0.6 of the four highest measured constants, those of Nb₂O₅, SrTa₂O₆, LaLuO₃ and a bismuth borate.", "electronic_dielectric_constant": 2.36, "static_dielectric_constant": 5.45, "mean_born_charges_e": {"Al": 2.69, "O": -1.65, "Si": 3.09}}, "run_times": ["r²SCAN+rVV10 relaxation, perturbation theory with a field and Allen–Feldman sums in our DFT code (96 atoms): 403 s on 16 vCPUs (AMD EPYC)."]}